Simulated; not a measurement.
{"formula": "Na2Li2RhO4", "space_group": "C2/m", "property": "relaxed structure and formation energy", "method": {"name": "r²SCAN", "program": "dft", "known_error": "On oxides and halides in our tests, it missed measured formation enthalpies by 0.07 eV per atom and volumes by 1% on average. Its competing phases and elements may have used any of our builds. Put on one zero, their energies agreed within 0.13 meV per atom in nine of ten, but about one magnetic run in fifty ended in another state."}, "notes": ["The hull is built from a list of measured and predicted phases of these elements, in the same method. Most of those were relaxed by a learned potential and then loosely by DFT, which in a few left the potential's cell as it was.", "In our tests the cohesive energies of 22 transition metals missed by 0.4 eV per atom on average, and a compound carries its elements' errors in proportion.", "A label such as O1 counts that element's sites, in the structure's order.", "The formation energy is relative to bcc Na, bcc Li, fcc Rh and O₂ molecules.", "Our list of phases has no other structure of this formula, so none was compared.", "The calculation leaves out spin–orbit coupling, which is strong on Rh, and can change or remove the moments, and with them the order and any gap.", "r²SCAN can choose the wrong magnetic order, or give one to a crystal that really has none."], "caution": "Some of these results are doubtful; see the notes after them.", "values": {"formation_energy_eV_per_atom": -1.577, "energy_above_hull_meV_per_atom": 23, "cohesive_energy_eV_per_atom": 4.03, "band_gap_eV": 0.08, "gap_is_direct": false, "least_direct_gap_eV": 0.23, "density_g_per_cm3": 3.8, "volume_Å3_per_atom": 11.0, "magnetic_order": "ferromagnetic", "kind_of_order_is_decided_in_this_method": false, "net_moment_μB_per_formula_unit": 1.0, "dimensions_of_bonding": 3, "is_polar": false, "nearest_neighbours_Å": {"Li–O": 1.89, "Rh–O": 2.02, "Na–O": 2.31}, "neighbours": {"Na": "5 O (3 at 2.31 and 2 at 2.37 Å) [distorted NaO₅ square pyramid]", "Li": "4 O (2 at 1.89, 1 at 1.91 and 1 at 1.94 Å) [LiO₄, with angles of 96, 106, 112 and 140°]", "Rh": "6 O (2 at 2.02 and 4 at 2.05 Å) [RhO₆ octahedron, angles 80 to 100°]", "O1": "3 Li (2 at 1.89 and 1 at 1.94 Å), 1 Rh at 2.02 Å and 2 Na at 2.31 Å", "O2": "1 Li at 1.91 Å, 2 Rh at 2.05 Å and 3 Na (1 at 2.31 and 2 at 2.37 Å)"}, "shortest_distances_of_other_pairs_Å": {"Li–Li": 2.31, "Li–Rh": 2.72, "Na–Li": 2.75, "Na–Na": 3.01, "Na–Rh": 3.09, "Rh–Rh": 3.14}, "lowest_mixture_of_other_formulas": [{"formula": "Na2RhO3", "space_group": "C2/m", "share_of_atoms": 0.667, "formation_energy_eV_per_atom": -1.408, "structure_is_by_analogy": true}, {"formula": "Li2O", "space_group": "Fm-3m", "share_of_atoms": 0.333, "formation_energy_eV_per_atom": -1.982, "structure_is_from": "the Materials Project"}], "energy_above_that_mixture_meV_per_atom": 23}, "structure": {"cell": {"a": 10.563, "b": 3.138, "c": 7.632, "beta": 128.52}, "sites": [["Na", "4i", 0.1702, 0, 0.7865], ["Li", "4i", 0.3428, 0, 0.6274], ["Rh", "2a", 0, 0, 0], ["O", "4i", 0.2194, 0, 0.3047], ["O", "4i", 0.438, 0, 0.1056]], "relaxed_in": "r²SCAN", "before_relaxation": {"source": "a calculated one from the Alexandria database", "space_group": "C2/m", "cell": {"a": 10.906, "b": 3.205, "c": 7.132, "beta": 124.98}, "sites": [["Na", "4i", 0.1796, 0, 0.7932], ["Li", "4i", 0.3463, 0, 0.6219], ["Rh", "2a", 0, 0, 0], ["O", "4i", 0.2089, 0, 0.2935], ["O", "4i", 0.4442, 0, 0.1248]]}}, "notes_on_the_results": {"notes": ["DFT reaches this structure both by itself and after a learned potential has taken the relaxation's first steps. No distortion of lower symmetry was looked for, except any that an order of spins or orbitals brings, so the crystal may be unstable against one.", "Through its 5 O, Na shares edges with 4 Na, 1 Li and 3 Rh, and corners with 7 Li and 2 Rh. Through its 4 O, Li shares edges with 1 Na, 2 Li and 2 Rh, and corners with 7 Na, 2 Li (Li–O–Li 112°) and 1 Rh. Through its 6 O, Rh shares edges with 6 Na, 4 Li and 2 Rh, and corners with 4 Na and 2 Li.", "The magnetic order is undecided, since the lowest states are too close to rank with confidence.", "A distortion to a lower symmetry strains the crystal by up to 0.5% and shifts atoms by up to 0.02 Å, which is averaged out in the structure that is given. Before that averaging, Rh has 6 O (4 at 2.02, 1 at 2.07 and 1 at 2.08 Å).", "The band gap is indirect, from the zone-boundary point k = (0, 0, 0.5) to a point near k = (1.03, 0.28, −0.27). Both edges of the gap belong to the minority spin. The least direct gap within one spin lies at a point near k = (0.95, 0.26, −0.71). Here k is in the reciprocal axes of the conventional cell.", "Without a U, the gap in r²SCAN of a compound with moments on an open d shell can be several times too narrow."]}, "run_times": {"relaxation_and_ground_state": ["The learned potential PET-MAD, first guess at the structure, which DFT may not use (9 atoms): 13 s on 4 vCPUs (AMD EPYC).", "r²SCAN single point, 3 runs (9 atoms): from 7 s (108 k-points, spin-polarised) to 11 s (375 k-points, light settings) on 4 vCPUs (Intel Xeon), summing to 26 s.", "r²SCAN single point, 24 runs (spin-polarised): from 5 s (9 atoms, 375 k-points, light settings) to 70 s (36 atoms, 120 k-points) on 16 vCPUs, summing to 7.2 min.", "r²SCAN relaxation, 6 runs (spin-polarised): from 10 s (9 atoms, 160 k-points, 2 steps) to 2.9 min (36 atoms, 256 k-points, 3 steps) on 16 vCPUs (Intel Xeon), summing to 5.3 min.", "r²SCAN single point with band energies, 3 runs (9 atoms, 1,024 k-points, spin-polarised): from 12 s (bands at 15 k-points) to 27 s (bands at 1,185 k-points) on 16 vCPUs, summing to 52 s.", "Together these used 3.6 vCPU-hours."]}}